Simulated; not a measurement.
{"formula": "Ti3RhPtIn3", "space_group": "P-6", "property": "relaxed structure and formation energy", "method": {"name": "r²SCAN", "program": "dft", "known_error": "On alloys and other crystals with few anions or none in our tests, it missed measured formation enthalpies by 0.05 eV per atom and volumes by 1.5% on average. Its competing phases and elements may have used one too. Put on one zero, their energies agreed within 0.13 meV per atom in nine of ten, but about one magnetic run in fifty ended in another state."}, "notes": ["A learned potential took the relaxation's first steps, and DFT finished it. No distortion of lower symmetry was looked for, except any that an order of spins or orbitals brings, so the crystal may be unstable against one.", "The values with spin–orbit coupling rest on a further run, with no atom moved and the spins started along c. All the others leave it out.", "The hull is built from a list of measured and predicted phases of these elements, in the same method. Most of those were relaxed by a learned potential and then loosely by DFT, which in a few left the potential's cell as it was.", "In our tests the cohesive energies of 22 transition metals missed by 0.4 eV per atom on average, and a compound carries its elements' errors in proportion.", "The states at the Fermi level are averaged over about 0.1 eV.", "The formation energy is relative to ω-Ti (lower in r²SCAN than its usual form), fcc Rh, fcc Pt and tetragonal In.", "Our list of phases has no other structure of this formula, so none was compared."], "caution": "Some of these results are doubtful; see the notes after them.", "structure": {"cell": {"a": 7.365, "c": 3.037}, "sites": [["Ti", "3j", 0.0754, 0.326, 0], ["Rh", "1b", 0, 0, 0.5], ["Pt", "1d", "1/3", "2/3", 0.5], ["In", "3k", 0.4294, 0.3332, 0.5]], "relaxed_in": "r²SCAN", "before_relaxation": {"source": "a calculated one from the Open Quantum Materials Database", "space_group": "P-6", "cell": {"a": 7.371, "c": 3.065}, "sites": [["Ti", "3j", 0.0773, 0.3265, 0], ["Rh", "1b", 0, 0, 0.5], ["Pt", "1d", "1/3", "2/3", 0.5], ["In", "3k", 0.429, 0.3315, 0.5]]}}, "values": {"formation_energy_eV_per_atom": -0.596, "energy_above_hull_meV_per_atom": 2, "cohesive_energy_eV_per_atom": 4.64, "band_gap_eV": 0.0, "states_at_fermi_level_per_eV_per_atom": 0.47, "unenhanced_sommerfeld_coefficient_mJ_per_K2_per_mol_of_atoms": 1.1, "density_g_per_cm3": 9.15, "volume_Å3_per_atom": 17.84, "magnetic_order": "ferrimagnetic", "kind_of_order_is_decided_in_this_method": false, "net_moment_μB_per_formula_unit": 0.03, "formation_energy_with_spin_orbit_eV_per_atom": -0.595, "band_gap_with_spin_orbit_eV": 0.0, "states_at_fermi_level_with_spin_orbit_per_eV_per_atom": 0.47, "dimensions_of_bonding": 3, "is_polar": false, "nearest_neighbours_Å": {"Ti–Rh": 2.65, "Ti–Pt": 2.73, "Rh–In": 2.87}, "neighbours": {"Ti": "2 Rh at 2.65 Å, 2 Pt at 2.73 Å, 6 In (2 at 2.99, 2 at 3.02 and 2 at 3.07 Å) and 2 Ti at 3.04 Å", "Rh": "6 Ti at 2.65 Å, 3 In at 2.87 Å and 2 Rh at 3.04 Å", "Pt": "6 Ti at 2.73 Å, 3 In at 2.88 Å and 2 Pt at 3.04 Å", "In": "1 Rh at 2.87 Å, 1 Pt at 2.88 Å, 6 Ti (2 at 2.99, 2 at 3.02 and 2 at 3.07 Å) and 4 In (2 at 3.03 and 2 at 3.04 Å)"}, "lowest_mixture_of_other_formulas": [{"formula": "Ti3Pt2In3", "space_group": "P-62m", "share_of_atoms": 0.5, "formation_energy_eV_per_atom": -0.642, "structure_is_from": "Alexandria"}, {"formula": "Ti3Rh2In3", "space_group": "P-62m", "share_of_atoms": 0.5, "formation_energy_eV_per_atom": -0.554, "structure_is_from": "the Materials Project"}], "energy_above_that_mixture_meV_per_atom": 2}, "notes_on_the_results": {"notes": ["Another order lies about as low in the rougher runs, and the net moment is small, so the kind of order isn't decided.", "DFT often gives a metal weak moments that the real one lacks, so this one's may not be real.", "In its magnetic order, a distortion strains the crystal by up to 0.4% and shifts atoms by up to 0.04 Å, which is averaged out in the structure that is given."]}, "run_times": {"relaxation_and_ground_state": ["The learned potential PET-MAD, first guess at the structure, which DFT may not use (8 atoms): 14 s on 4 vCPUs (AMD EPYC).", "r²SCAN single point, 6 runs (8 atoms): from 11 s (351 k-points, light settings) to 38 s (648 k-points, spin-polarised, light settings) on 4 vCPUs (AMD EPYC), summing to 2.4 min.", "r²SCAN single point, 9 runs (spin-polarised): from 17 s (8 atoms, 784 k-points) to 1.9 min (16 atoms, 324 k-points, light settings) on 16 vCPUs (AMD EPYC), summing to 5.8 min.", "r²SCAN relaxation, 3 runs (spin-polarised): from 30 s (8 atoms, 300 k-points, 8 steps) to 4.4 min (8 atoms, 768 k-points, 13 steps) on 16 vCPUs (AMD EPYC), summing to 7.7 min.", "r²SCAN single point (16 atoms, 189 k-points, spin-polarised, light settings): 4.3 min on 16 vCPUs (AMD EPYC).", "r²SCAN single point with band energies (8 atoms, 768 k-points, bands at 420 k-points, spin-polarised): 65 s on 16 vCPUs (AMD EPYC).", "r²SCAN single point with density of states (8 atoms, 144 k-points, 1,152-point k-mesh for the density of states, spin-polarised): 22 s on 16 vCPUs (AMD EPYC).", "r²SCAN+SOC single point with density of states (8 atoms, 144 k-points, 1,152-point k-mesh for the density of states): 3.7 min on 16 vCPUs (AMD EPYC).", "Together these used 6.3 vCPU-hours."]}}